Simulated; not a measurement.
{"reaction": "Ga(iBu)Cl2 → GaCl2 + iBu", "what": "Loss of iBu from dichloro(isobutyl)gallium as a radical, in the gas", "ligands": {"iBu": "isobutyl"}, "about": "Each species is calculated as one uncharged molecule in vacuum, in its lowest form found, whatever its form in a real solid, liquid or vapour. Molecules are chosen to fill series, and some have never been made.", "series": ["Loss of iBu from M(iBu)Cl2 as a radical, in the gas", "Loss of X from GaCl2X as a radical, in the gas", "Loss of iBu from Ga(iBu)Z2 as a radical, in the gas"], "method": {"program": "The DFT code, in Gaussian basis sets, with all electrons and scalar relativity (X2C).", "structures": "Shapes, conformers and spins were searched with the learned potential OrbMol-v2. The lowest few of each spin were then relaxed in PBE0-D3(BJ), which also gave the harmonic vibrations. That used x2c-TZVPPall on C and H, and the energies' basis on other atoms.", "energies": "Single points on those structures, each with a search for lower electronic states, in x2c-TZVPPall (quadruple zeta from K on) with added diffuse functions, and with no counterpoise correction. Open shells are unrestricted, and so is a singlet where that lowers it. Each species has the spin that is lowest in ωB97M-V, which is the main method. ωB97M(2) is a double hybrid.", "CCSD(T)": "On restricted Hartree–Fock orbitals, in x2c-TZVPPall, plus MP2's change on going to x2c-QZVPPall with added diffuse functions. Hf to Hg instead have cc-pwCVTZ-PP and cc-pwCVQZ-PP, with core potentials. The valence is correlated, with any shells just under it, and the rest is frozen. It isn't extrapolated to a complete basis.", "thermal_terms": "An ideal gas at 1 bar, of rigid rotors with PBE0-D3(BJ)'s unscaled harmonic vibrations. The entropy of modes under about 100 cm⁻¹ is damped by Grimme's formula. Only one conformer counts, so entropies and free energies of floppy molecules are rough. All the methods share these terms, and the spin–orbit shift.", "charges_and_bond_orders": "Intrinsic charges and spin populations come from the DFT code's own form of intrinsic atomic orbitals, and bond orders are Wiberg–Mayer indices in similar orbitals.", "spin_orbit_coupling": "Only degenerate radicals' first-order lowering is counted, from their PBE0 orbitals, or for a free atom from the DFT code's built-in PBE atom."}, "check_against_measurements": "This reaction counts as unchecked, as the check had too few cases like it. On 36 measured main-group bond enthalpies (nearly all to H, halogens or alkyls, and none of them to Ga or In), ωB97M-V is off by a mean of 10 kJ/mol (3.1%), and passes the marks that were set beforehand.", "check_of_the_search": "Of 139 random reactions that were searched again, with 2.5 times the effort and other random starts, 0 of 263 species and 2 of 32 saddles came out over 4 kJ/mol lower. The largest fall in a barrier was 41 kJ/mol (13%). The reaction enthalpies moved by a mean of 0.1 kJ/mol (0.04%). That leaves out 1 whose repeat hadn't ended.", "products_less_reactants": {"enthalpy_at_298_K_kJ_per_mol": {"ωB97M-V": 304.6, "PBE0-D3(BJ)": 293.6, "r²SCAN-D4": 278.8, "ωB97M(2)": 311.6, "CCSD(T)": 312.5}, "agreement": "The 5 values agree on its sign. They span 34 kJ/mol, or 11% of ωB97M-V's.", "its_parts_kJ_per_mol": {"ωB97M-V electronic energy": 317.3, "spin–orbit shift": 0.0, "PBE0-D3(BJ) zero-point energy": -14.8, "heating to 298 K": 2.1}, "PBE0-D3(BJ)_entropy_at_298_K_J_per_mol_K": 192, "ωB97M-V_Gibbs_energy_at_1_bar_kJ_per_mol": {"298 K": 247, "500 K": 206, "700 K": 166}, "D3(BJ)_dispersion's_part_of_PBE0's_value_kJ_per_mol": 13.2}, "the_broken_bond_in_PBE0-D3(BJ)": {"ligand": "iBu", "distances_Å": {"Ga–C": 1.948}, "bond_order": 0.88, "relaxed_force_constant_N_per_m": 230, "ligand's_intrinsic_charge_e": -0.18, "ligand's_Bader_charge_e": -0.26, "electronic_energy_to_part_the_unrelaxed_fragments_kJ_per_mol": 338, "their_relaxation_afterwards_kJ_per_mol": {"the rest": -3, "the ligand": -30}}, "ceilings_on_the_rate": {"method": "A rough ceiling, as no path was searched: the equilibrium constant, times the rate at which the two products would rejoin if every collision of hard spheres 5 Å across did so, and at most kT/h. A barrier to rejoining, a change of spin or the need to line up makes the real rate lower, perhaps by powers of ten. It's the forward rate alone, in the high-pressure limit, so a small molecule at a reactor's pressure can be far slower, and a surface far faster. The rates aren't checked against measurements, and an error of 10 kJ/mol changes one 8-fold at 300 °C. The methods share their entropies, whose error can be tenfold too, and isn't in the spread.", "200 °C": {"log10_of_the_rate_per_s": {"ωB97M-V": -13.6, "PBE0-D3(BJ)": -12.4, "r²SCAN-D4": -10.8, "ωB97M(2)": -14.4, "CCSD(T)": -14.5}, "spread_across_methods_in_powers_of_ten": 3.7, "in_ωB97M-V": {"set_by": "the products' parting", "ΔH_kJ_per_mol": 304, "log10_of_the_prefactor_of_exp(−ΔH/RT)_per_s": 19.9}}, "300 °C": {"log10_of_the_rate_per_s": {"ωB97M-V": -7.7, "PBE0-D3(BJ)": -6.7, "r²SCAN-D4": -5.4, "ωB97M(2)": -8.4, "CCSD(T)": -8.4}, "spread_across_methods_in_powers_of_ten": 3.1, "in_ωB97M-V": {"set_by": "the products' parting", "ΔH_kJ_per_mol": 303, "log10_of_the_prefactor_of_exp(−ΔH/RT)_per_s": 19.9}}, "400 °C": {"log10_of_the_rate_per_s": {"ωB97M-V": -3.6, "PBE0-D3(BJ)": -2.7, "r²SCAN-D4": -1.6, "ωB97M(2)": -4.1, "CCSD(T)": -4.2}, "spread_across_methods_in_powers_of_ten": 2.6, "in_ωB97M-V": {"set_by": "the products' parting", "ΔH_kJ_per_mol": 302, "log10_of_the_prefactor_of_exp(−ΔH/RT)_per_s": 19.9}}}, "species": [{"species": "Ga(iBu)Cl2", "name": "dichloro(isobutyl)gallium", "formula": "C4H9Cl2Ga", "spin": "singlet", "starts_relaxed": {"by the learned potential": 32, "by DFT, until clearly higher": 3}, "in_PBE0-D3(BJ)": {"bonds_to_the_centre": [{"ligand": "iBu", "count": 1, "distances_Å": {"Ga–C": 1.948}, "bond_order": 0.88, "relaxed_force_constant_N_per_m": 230, "ligand's_intrinsic_charge_e": -0.18}, {"ligand": "Cl", "count": 2, "distances_Å": {"Ga–Cl": 2.136}, "bond_order": 0.96, "relaxed_force_constant_N_per_m": 230, "ligand's_intrinsic_charge_e": -0.32}], "angles_degrees": {"C–Ga–Cl": [119, 128], "Cl–Ga–Cl": [112]}, "centre's_charge_e": {"intrinsic": 0.82, "Bader": 1.46}, "dipole_moment_D": 3.47, "highest_filled_level_eV": -8.29, "orbital_gap_eV": 7.18, "zero_point_energy_kJ_per_mol": 326.3, "entropy_at_298_K_J_per_mol_K": 424, "strongest_harmonic_infrared_bands_[cm⁻¹,km/mol]": [[420, 100], [485, 30], [3037, 36], [3111, 46], [3123, 50]], "atoms_Å": "Ga 0.000 0.000 0.000; C -2.669 1.249 -1.708; C -2.429 1.689 -0.272; C -3.226 0.844 0.709; C -0.945 1.702 0.073; H -2.364 0.208 -1.853; H -2.111 1.868 -2.413; H -3.727 1.318 -1.967; H -2.779 2.725 -0.179; H -3.068 1.173 1.739; H -4.296 0.904 0.499; H -2.939 -0.209 0.641; H -0.771 2.075 1.087; H -0.382 2.361 -0.596; Cl -0.775 -1.930 -0.488; Cl 2.089 -0.063 0.451"}}, {"species": "GaCl2", "name": "gallium dichloride", "formula": "Cl2Ga", "spin": "doublet", "⟨S²⟩_in_ωB97M-V": 0.754, "starts_relaxed": {"by the learned potential": 8, "by DFT, until clearly higher": 3}, "in_PBE0-D3(BJ)": {"bonds_to_the_centre": [{"ligand": "Cl", "count": 2, "distances_Å": {"Ga–Cl": 2.154}, "bond_order": 1.04, "relaxed_force_constant_N_per_m": 208, "ligand's_intrinsic_charge_e": -0.29}], "angles_degrees": {"Cl–Ga–Cl": [119]}, "centre's_charge_e": {"intrinsic": 0.58, "Bader": 1.1}, "centre's_intrinsic_spin_population": 0.69, "dipole_moment_D": 1.74, "highest_filled_level_eV": -7.15, "orbital_gap_eV": 2.98, "zero_point_energy_kJ_per_mol": 5.3, "entropy_at_298_K_J_per_mol_K": 302, "strongest_harmonic_infrared_bands_[cm⁻¹,km/mol]": [[113, 4], [363, 22], [412, 102]], "atoms_Å": "Ga 0.000 0.000 0.000; Cl -2.016 -0.518 0.554; Cl 1.107 -1.304 -1.309"}}, {"species": "iBu", "name": "isobutyl radical", "formula": "C4H9", "smiles": "[CH2]C(C)C", "spin": "doublet", "⟨S²⟩_in_ωB97M-V": 0.753}], "run_times": ["search over shapes, conformers and spins, with the learned potential OrbMol-v2, 3 runs (3 to 16 atoms): 12 to 86 s each on 4 vCPUs (AMD EPYC, Intel Xeon).", "PBE0-D3(BJ) relaxations and vibrations, in the DFT code (16 atoms): 348 s on 8 vCPUs (AMD EPYC).", "single points in four functionals, with PBE0's charges and bond orders, in the DFT code (16 atoms): 102 s on 8 vCPUs (AMD EPYC).", "PBE0-D3(BJ) relaxations and vibrations, in the DFT code, 2 runs (3 to 13 atoms): 43 to 71 s each on 4 vCPUs (AMD EPYC).", "single points in four functionals, with PBE0's charges and bond orders, in the DFT code, 2 runs (3 to 13 atoms): 21 to 35 s each on 4 vCPUs (AMD EPYC).", "CCSD(T) in a triple-zeta basis, and MP2 in a quadruple-zeta one, in the DFT code (16 atoms): 295 s on 16 vCPUs (AMD EPYC).", "CCSD(T) in a triple-zeta basis, and MP2 in a quadruple-zeta one, in the DFT code (3 atoms): 15 s on 4 vCPUs (AMD EPYC).", "CCSD(T) in a triple-zeta basis, and MP2 in a quadruple-zeta one, in the DFT code (13 atoms): 80 s on 8 vCPUs (AMD EPYC).", "PBE0-D3(BJ) single points of the two unrelaxed fragments, in the DFT code (3 atoms): 7 s on 4 vCPUs (AMD EPYC)."]}